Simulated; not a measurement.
{"formula": "Co3MnTe4", "space_group": "P-43m", "property": "relaxed structure and formation energy", "method": {"name": "r²SCAN", "program": "dft", "known_error": "On magnetic metals in our tests, it missed measured formation enthalpies by 0.08 eV per atom and volumes by 2% on average. Its competing phases and elements may have used one too. Put on one zero, their energies agreed within 0.13 meV per atom in nine of ten, but about one magnetic run in fifty ended in another state."}, "notes": ["DFT took every step of the relaxation. No distortion of lower symmetry was looked for, except any that an order of spins or orbitals brings, so the crystal may be unstable against one.", "The values with spin–orbit coupling rest on a further run, with no atom moved and the spins started along c. All the others leave it out.", "The hull is built from a list of measured and predicted phases of these elements, in the same method. Most of those were relaxed by a learned potential and then loosely by DFT, which in a few left the potential's cell as it was.", "In our tests the cohesive energies of 22 transition metals missed by 0.4 eV per atom on average, and a compound carries its elements' errors in proportion.", "Our list of phases has no other structure of this formula, so none was compared.", "r²SCAN can give a metal moments that are too large, or that the real one lacks, and can choose the wrong order.", "r²SCAN puts the magnetic metals Cr, Fe and Co too low in energy beside many of their compounds, so this crystal's energy above the hull may be too high."], "caution": "Some of these results are doubtful; see the notes after them.", "values": {"formation_energy_eV_per_atom": -0.121, "energy_above_hull_meV_per_atom": 125, "cohesive_energy_eV_per_atom": 3.43, "band_gap_eV": 0.0, "states_at_fermi_level_per_eV_per_atom": 0.15, "unenhanced_sommerfeld_coefficient_mJ_per_K2_per_mol_of_atoms": 0.36, "density_g_per_cm3": 5.88, "volume_Å3_per_atom": 26.22, "magnetic_order": "antiferromagnetic", "kind_of_order_is_decided_in_this_method": true, "net_moment_μB_per_formula_unit": 0.0, "formation_energy_with_spin_orbit_eV_per_atom": -0.113, "band_gap_with_spin_orbit_eV": 0.0, "states_at_fermi_level_with_spin_orbit_per_eV_per_atom": 0.15, "dimensions_of_bonding": 3, "is_polar": false, "nearest_neighbours_Å": {"Co–Te": 2.61, "Mn–Te": 2.67}, "neighbours": {"Co": "4 Te at 2.61 Å and 2 Mn at 2.97 Å [CoTe₄ tetrahedron, angles 107 to 114°]", "Mn": "4 Te at 2.67 Å and 6 Co at 2.97 Å [MnTe₄ tetrahedron]", "Te": "3 Co at 2.61 Å and 1 Mn at 2.67 Å"}, "lowest_mixture_of_other_formulas": [{"formula": "CoTe2", "space_group": "Pnnm", "share_of_atoms": 0.562, "formation_energy_eV_per_atom": -0.167, "structure_is_from": "the Materials Project"}, {"formula": "MnTe", "space_group": "P4/nmm", "share_of_atoms": 0.25, "formation_energy_eV_per_atom": -0.607, "structure_is_from": "our own calculations"}, {"formula": "Co", "share_of_atoms": 0.188}], "energy_above_that_mixture_meV_per_atom": 125, "lower_form_from_a_second_start": {"space_group": "Cm", "cell": {"a": 8.276, "b": 8.329, "c": 5.984, "beta": 91.82}, "sites": [["Co", "2a", 0, 0, 0], ["Co", "4b", 0.2494, 0.2477, 0.5028], ["Mn", "2a", 0.0166, 0, 0.4996], ["Te", "2a", 0.2694, 0, 0.2321], ["Te", "2a", 0.7447, 0, 0.246], ["Te", "4b", 0.0031, 0.2602, 0.7636]]}}, "structure": {"cell": {"a": 5.941}, "sites": [["Co", "3c", 0, 0.5, 0.5], ["Mn", "1b", 0.5, 0.5, 0.5], ["Te", "4e", 0.2405, 0.2405, 0.2405]], "relaxed_in": "r²SCAN", "before_relaxation": {"source": "a guess, made by putting other elements into a known structure and scaling its cell", "space_group": "P-43m", "cell": {"a": 5.628}, "sites": [["Co", "3c", 0, 0.5, 0.5], ["Mn", "1b", 0.5, 0.5, 0.5], ["Te", "4e", 0.2584, 0.2584, 0.2584]]}}, "notes_on_the_results": {"notes": ["The states at the Fermi level are averaged over about 0.1 eV. Its bands overlap so little that this average may be what gives it most of them, so they and the Sommerfeld coefficient are only rough.", "Through its 4 Te, Co shares edges with 2 Mn, and corners with 8 Co (Co–Te–Co 107°). Through its 4 Te, Mn shares edges with 6 Co.", "Started from a learned potential's guess instead, DFT relaxes the crystal into another form, with space group Cm and 25.76 Å³ per atom, which is 6 meV per atom lower, and which the energy above the hull doesn't count. That form is antiferromagnetic, with moments of up to 3.95 μB within atomic spheres.", "Neighbours in that form: Co1 has 4 Te (3 at 2.59 and 1 at 2.61 Å) and 2 Mn at 2.99 and 3.00 Å [CoTe₄ tetrahedron, angles 106 to 114°]. Co2 has 4 Te at 2.58 to 2.63 Å and 2 Mn at 2.82 and 3.05 Å [CoTe₄ tetrahedron, angles 106 to 118°]. Mn has 4 Te (2 at 2.67 and 2 at 2.69 Å) and 6 Co at 2.82 to 3.05 Å [MnTe₄ tetrahedron, angles 106 to 114°]. Te1 has 3 Co (1 at 2.59 and 2 at 2.63 Å) and 1 Mn at 2.67 Å. Te2 has 3 Co (2 at 2.60 and 1 at 2.61 Å) and 1 Mn at 2.67 Å. Te3 has 3 Co (1 at 2.58, 1 at 2.59 and 1 at 2.61 Å) and 1 Mn at 2.69 Å.", "The other values and the later notes are of the crystal, and not of that form.", "The formation energy is relative to ferromagnetic fcc Co (lower in r²SCAN than its usual form), antiferromagnetic δ-Mn (lower in r²SCAN than its usual form) and trigonal Te.", "The MnTe in the mixture lies 49 meV per atom below its usual form, which is in space group P6_3/mmc (COD 1537607).", "In its magnetic order, a distortion strains the crystal by up to 2.2% and shifts atoms by up to 0.08 Å, which is averaged out in the structure that is given.", "It has no gap, as the valence and conduction bands overlap, by at least 0.06 eV.", "With spin–orbit coupling it has no gap, as the valence and conduction bands overlap by at least 0.09 eV. Without it there is none, as they overlap by at least 0.06 eV. The two overlaps come from different k-points, so a change in them needn't all be the coupling's.", "Its bands, in r²SCAN, touch or overlap only slightly, and that functional can close a real gap."]}, "run_times": {"relaxation_and_ground_state": ["The learned potential PET-OMat, first guess at the structure, which DFT may not use (8 atoms): 11 s on 4 vCPUs (AMD EPYC).", "r²SCAN single point, 12 runs (8 atoms, spin-polarised): from 18 s (54 k-points) to 54 s (432 k-points) on 4 vCPUs (AMD EPYC), summing to 6.2 min.", "r²SCAN single point, 14 runs (16 atoms, spin-polarised): from 15 s (128 k-points, light settings) to 53 s (216 k-points) on 16 vCPUs (AMD EPYC), summing to 7.7 min.", "r²SCAN relaxation, 10 runs (spin-polarised): from 12 s (8 atoms, 256 k-points, 2 steps) to 3.7 min (16 atoms, 112 k-points, 8 steps) on 16 vCPUs (AMD EPYC), summing to 9.8 min.", "r²SCAN relaxation, 2 runs (8 atoms, 5×5×5 k-mesh, spin-polarised): 25 s (2 steps) and 32 s (6 steps) on 4 vCPUs (AMD EPYC).", "r²SCAN single point (8 atoms, 54 k-points, spin-polarised): 2.6 min on 4 vCPUs (AMD EPYC).", "r²SCAN single point with band energies, 2 runs (16 atoms, 216 k-points, spin-polarised): 71 s (bands at 19 k-points) and 90 s (bands at 122 k-points) on 16 vCPUs (AMD EPYC).", "r²SCAN single point with density of states (16 atoms, 75 k-points, 600-point k-mesh for the density of states, spin-polarised): 1.8 min on 16 vCPUs (AMD EPYC).", "r²SCAN+SOC single point with density of states (16 atoms, 75 k-points, 600-point k-mesh for the density of states): 22 min on 16 vCPUs (AMD EPYC).", "r²SCAN+SOC single point with band energies (16 atoms, 75 k-points, bands at 10 k-points): 6.4 min on 16 vCPUs (AMD EPYC).", "Together these used 14 vCPU-hours."]}}